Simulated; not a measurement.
{"formula": "K3CeNp3S8", "space_group": "R-3m", "property": "orbital make-up of the electronic states", "method": {"name": "r²SCAN+rVV10, with Löwdin's projections of the states", "program": "our DFT code", "known_error": "In our tests on 61 crystals, our DFT code and VASP agreed within 0.05 eV on a centre and 1 point on a share nine times in ten, but another choice of orbitals often changes a share by 10 to 60% of itself, and typically moves a centre by 0.1 eV, or by 0.3 for an early metal's d and 0.7 for a metal's p."}, "notes": ["Our DFT code projects the states on free atoms' orbitals, made orthogonal by Löwdin's method, and our own script averages over energy, so counts and shares are approximate.", "A shell's centre is the mean energy of the middle 80% of its filled states, over all its element's atoms, and its marks are the means around their 10% and 90% points. Its count includes its share of the bonds, so a formally empty shell has one too.", "Energies are from the Fermi level, and states are counted down to −12 eV, or −17 for K 3p, Ce 5d, Np 6d and S 3p. A shell may have gaps between its marks, so its centre is a mean and needn't be a level. Weight in a distant band can pull a mark far out, and the centre too.", "In reality the 5f states of Np are much changed by spin–orbit coupling and by correlation, which are left out, so their figures are only a rough guide.", "Densities of states are of both spins, and are converged to about 5%, except beside narrow peaks and in dips. Those at the Fermi level are averaged over about 0.1 eV, so beside a steep edge they take in its tail.", "The empty d shell of K isn't projected on, though those of Ca, Sr and Ba are. So the other atoms' figures take in part of that weight, and can read up to about a fifth higher than they would beside one of those three.", "The rest of the states lies in shells that aren't named, such as most elements' outer s, or in no orbital, as between the atoms. Most metals' empty p shells aren't projected on, so their neighbours' counts and shares take in part of that weight.", "The d shells of Ce and Np are wide enough to take in part of the neighbours' states, so their weight in the filled states and at the Fermi level can be too high.", "These states are calculated without spin–orbit coupling, which would split Ce 4f.", "The remaining notes are on the crystal's structure and ground state.", "r²SCAN leaves the 4f electron of trivalent Ce at the Fermi level, which can make an insulator a metal. A partly filled 4f shell has several states in r²SCAN, and a calculation can end in one that is up to 0.1 eV per atom above the lowest.", "A partly filled 5f shell has several states in r²SCAN, and a calculation can end in one that is up to 0.1 eV per atom above the lowest, with another gap and another ranking of the magnetic orders.", "The ground state's moments on neptunium are the spins alone, without the orbital moments that spin–orbit coupling brings. The real moments on neptunium, and their order, may be quite different, or they may vanish.", "r²SCAN+rVV10 can give a metal moments that are too large, or that the real one lacks, and can choose the wrong order."], "structure": {"cell": {"a": 8.216, "c": 21.888}, "sites": [["K", "9d", 0.5, 0, 0.5], ["Ce", "3a", 0, 0, 0], ["Np", "9e", 0.5, 0, 0], ["S", "6c", 0, 0, 0.2651], ["S", "18h", 0.1658, 0.8342, 0.5993]], "relaxed_in": "r²SCAN+rVV10", "starting_structure": "a calculated one from the Alexandria database"}, "values": {"filled_shells": {"K 3p": {"electrons_per_atom": 6.0, "centre_eV": -14.3, "lower_mark_eV": -14.4, "upper_mark_eV": -14.1}, "Ce 5d": {"electrons_per_atom": 1.9, "centre_eV": null, "lower_mark_eV": null, "upper_mark_eV": -2.2}, "Ce 4f": {"electrons_per_atom": 1.2, "centre_eV": -0.63, "lower_mark_eV": -2.5, "upper_mark_eV": 0.0}, "Np 6d": {"electrons_per_atom": 2.0, "centre_eV": null, "lower_mark_eV": null, "upper_mark_eV": -2.4}, "Np 5f": {"electrons_per_atom": 4.1, "centre_eV": -0.86, "lower_mark_eV": -2.5, "upper_mark_eV": -0.4}, "S 3p": {"electrons_per_atom": 4.7, "centre_eV": -2.98, "lower_mark_eV": -4.0, "upper_mark_eV": -2.1}}, "states_at_the_fermi_level_per_eV_per_atom": 0.56, "mean_states_per_eV_per_atom_in_ranges_from_the_fermi_level": {"−1.5 to 0 eV": 0.53, "−0.3 to 0 eV": 0.36, "0 to 0.3 eV": 0.22, "0 to 1.5 eV": 0.78}, "shares_at_the_fermi_level_percent": {"Ce 4f": 57, "Np 5f": 30, "S 3p": 9, "Np 6d": 2, "Ce 5d": 1, "the rest": 1}, "states_at_the_fermi_level_per_eV_per_atom_of_its_element": {"Ce 5d": 0.048, "Ce 4f": 4.77, "Np 6d": 0.057, "Np 5f": 0.85, "S 3p": 0.097}}, "ground_state": {"method": "r²SCAN+rVV10", "program": "our DFT code", "energy_above_hull_meV_per_atom": 25, "magnetic_order": "antiferromagnetic"}, "notes_on_the_results": {"notes": ["Part of Ce 5d lies far down, among the s bands, which pull its lower mark down to −12.5 eV, and can pull its centre too, which comes out at −4.20 eV, so neither is given as a value.", "Part of Np 6d lies far down, among the s bands, which pull its lower mark down to −12.7 eV, and can pull its centre too, which comes out at −4.67 eV, so neither is given as a value.", "Within 1.5 eV of the Fermi level the density of states, per eV and atom and averaged over about 0.1 eV, is highest (3.02) at +1.40 eV. Unaveraged, it is under 0.002, as in a gap or a very light band, from about −1.77 to −0.92 eV.", "The remaining notes are on the crystal's structure and ground state.", "The ground state's Fermi level lies about 0.2 eV below a gap of about 0.5 eV, with 2 holes between them for every 30 atoms. r²SCAN puts the filled 5f levels of neptunium too high and the empty ones too low, which can close a gap."]}, "run_times": {"this_property": ["Our DFT code, r²SCAN+rVV10 single point with density of states (30 atoms, 5×5×5 k-mesh, 10×10×10 k-mesh for the density of states, spin-polarised): 6.1 min on 16 vCPUs (Intel Xeon)."]}}